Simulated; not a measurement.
{"formula": "ScAl3", "space_group": "Pm-3m", "property": "a first look at the mean thermal expansion and, from orthorhombic up, each axis's", "method": {"name": "quasi-harmonic phonons in a learned potential, starting from the crystal as relaxed in r²SCAN", "program": "the learned potential PET-OMat", "settings": {"potential": "PET-OMat"}, "run_in": "PET-OMat", "by_quantity": ["bulk modulus: PET-OMat, Reuss's bound at 300 K, on a structure that the potential relaxed and DFT didn't", "Grüneisen parameter, linear thermal expansion: PET-OMat, quasi-harmonic to first order, on a structure that the potential relaxed and DFT didn't, at 300 K", "heat capacity: PET-OMat, quasi-harmonic to first order, at constant pressure, on a structure that the potential relaxed and DFT didn't, at 300 K", "mean linear thermal expansion: PET-OMat, quasi-harmonic to first order, on a structure that the potential relaxed and DFT didn't"], "in_general": "The potential, not DFT, relaxes the crystal, whose phonons are calculated with it pulled and pushed. Grüneisen's relation gives the expansion, at the volume of 0 K. A potential's phonons can change erratically with strain. Which axis expands most is often wrong. The potential gives the forces and stresses. Our own scripts relax the crystal and take its compliance and force constants by finite differences, phonopy interpolates those, and the scripts sum over the modes.", "caveats": ["This first-order formula was chosen here over the full quasi-harmonic one because it matched measured expansions better, and this crystal may have been among those compared."]}, "notes": ["Thermal expansion, quasi-harmonic to first order, in the learned potential PET-OMat, which learned PBE. The potential itself relaxed the crystal, to 17.29 Å³ per atom, and every value here is for that structure, which DFT didn't relax. The phonons are on a dense mesh, with the crystal pulled and pushed a little. It leaves out electrons, spins, defects, melting and other changes of phase, and any anharmonicity beyond the modes' shift with strain."], "structure": {"cell": {"a": 4.086}, "sites": [["Sc", "1a", 0, 0, 0], ["Al", "3c", 0, 0.5, 0.5]], "relaxed_in": "r²SCAN", "starting_structure": "a calculated one from the Materials Project"}, "values": {"mean_linear_thermal_expansion_at_300_K_by_a_learned_potential_in_10⁻⁶/K": 12.5, "mean_linear_thermal_expansion_from_300_to_1000_K_by_a_learned_potential_in_10⁻⁶/K": 13.5, "mean_Grüneisen_parameter_at_300_K_by_a_learned_potential": 1.48, "thermal_pressure_coefficient_at_300_K_by_a_learned_potential_in_MPa/K": 3.16, "Reuss_bulk_modulus_at_300_K_by_a_learned_potential_in_GPa": "81.7 (and 86.6 at 0 K without vibrations)", "heat_capacity_at_constant_pressure_at_300_K_by_a_learned_potential_in_J/(K·mol_of_atoms)": 22.7, "thermal_expansion_along_a_at_300_K_by_a_learned_potential_in_10⁻⁶/K": 12.5, "thermal_expansion_along_b_at_300_K_by_a_learned_potential_in_10⁻⁶/K": 12.5, "thermal_expansion_along_c_at_300_K_by_a_learned_potential_in_10⁻⁶/K": 12.5}, "notes_on_the_results": {"notes": ["At 300 K the mean linear coefficient is 12.5 × 10⁻⁶/K. The mean coefficient is 6.0 at 100 K, 11.0 at 200 K, 13.1 at 400 K, 13.4 at 500 K, 13.7 at 700 K, 13.8 at 1000 K and 13.9 at 1300 K, and averages 13.5 from 300 to 1000 K. The modes and the stiffness are kept as at 0 K, so a real crystal's coefficient usually rises further when hot.", "At 300 K the coefficient is the mean Grüneisen parameter, 1.48, times the heat capacity, 2.13 J/(K cm³), over three times the bulk modulus, 84.1 GPa by Reuss's bound, all at the volume that zero-point motion gives at 0 K. The first two multiply to the thermal pressure coefficient, by which the pressure rises at fixed volume: 3.16 MPa/K.", "The lowest third of the modes, at 165 cm⁻¹ on average and with 66% of their kinetic energy on Al, have a Grüneisen parameter of 1.41, and add 4.2 × 10⁻⁶/K to the mean coefficient. For the middle third (238 cm⁻¹, 85% on Al) those are 1.50 and 4.2, and for the highest (302 cm⁻¹, 74% on Al) 1.54 and 4.1.", "Zero-point motion changes the static crystal's volume by +0.71%, and warming to 300 K by a further +0.69%. That takes the bulk modulus from the static crystal's 86.6 GPa to 81.7. The heat capacity at 300 K is 22.3 J/(K·mol of atoms) at constant volume, and 22.7 at constant pressure."]}, "run_times": {"this_calculation": ["The learned potential PET-OMat, relaxation (4 atoms): 12 s on 4 vCPUs (AMD EPYC).", "The learned potential PET-OMat, relaxation, and quasi-harmonic phonons in supercells (4-atom unit cell): 56 s on 4 vCPUs (AMD EPYC).", "Together these used 4.5 vCPU-minutes."]}}